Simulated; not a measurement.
{"formula": "AgZnInTe3", "space_group": "Cm", "property": "point defect", "of": {"defect": "Fe on Zn's site"}, "method": {"name": "DD-RSH-CAM supercell at one k-point, with the atoms held where r²SCAN+rVV10 left them after a search in PBEsol, and corrected for its size", "program": "VASP 6.6.1, with our DFT code for the band gap and the permittivities, and pydefect 0.10.1 for the correction", "known_error": "Only four levels of V to Ni in semiconductors were checked, which were 0.5 eV from measured ones on average and up to 1.2."}, "notes": ["Charges from +2 to −4 were calculated, in a supercell of 48 atoms whose images lie 10.9 Å apart. There, at one mean-value k-point, away from Γ, VASP relaxed 38 defect structures with PBEsol, and then, with r²SCAN+rVV10, the best at each charge that the defect held. A relaxation stops, often at its first step in the second functional, once it is predicted to gain under 4 meV more in the first or 8 meV in the second, and that gain is counted. One that runs out of steps may have up to 50 meV left. The size correction (after Kumagai and Oba) uses a static permittivity of 11.3 to 12.0 by axis.", "An electron that might trap itself beside it wasn't sought.", "The remaining notes are on the crystal's structure and ground state.", "r²SCAN+rVV10 puts Cu's and Ag's filled d levels too high, so such a compound's gap is typically 0.6 to 1.1 eV too narrow, and can close.", "With spin–orbit coupling a gap in r²SCAN+rVV10 is usually too narrow, so it needn't be nearer the real one than the gap without."], "caution": "Some of these results are doubtful; see the notes after them.", "structure": {"cell": {"a": 14.823, "b": 4.45, "c": 6.367, "beta": 115.52}, "sites": [["Ag", "2a", 0, 0, 0], ["Zn", "2a", 0.3389, 0, 0.3382], ["In", "2a", 0.6688, 0, 0.6552], ["Te", "2a", 0.1746, 0, 0.9364], ["Te", "2a", 0.4945, 0, 0.2489], ["Te", "2a", 0.8377, 0, 0.5656]], "relaxed_in": "r²SCAN+rVV10", "starting_structure": "a calculated one, made by putting other elements into a structure from the Materials Project or the Crystallography Open Database and relaxing it with the learned potential PET-OMat"}, "values": {"stable_charges": null, "transition_levels": null}, "ground_state": {"method": "r²SCAN+rVV10", "program": "our DFT code", "energy_above_hull_meV_per_atom": 14, "magnetic_order": "none"}, "notes_on_the_results": {"notes": ["VASP then ran DD-RSH-CAM on four of the defect's structures and on the perfect cell, with the atoms held. Those are the states that were stable in r²SCAN or might become so, with any other spin that lay lowest in PBEsol but that neither of the two could hold, and the hybrid hasn't tested any other charge. The valence-band top is the perfect cell's highest level, moved by r²SCAN's step from its k-point to the true top, and the gap of 1.3 eV is DD-RSH-CAM's by our DFT code. These values leave out spin–orbit coupling, which narrows the ground state's gap by 0.12 eV. DD-RSH-CAM's share of exact exchange falls from 100% at short range to 11% at long range, which is the inverse of the crystal's electronic permittivity, and is half way between at 0.4 Å.", "Its levels in DD-RSH-CAM aren't settled, since not every run finished soundly.", "Counting from the valence-band top, the study from r²SCAN+rVV10's energies, in HSE06's gap of 1.0 eV, has (0/−1) at 0.89 eV. That puts (0/−1) 0.13 eV below HSE06's conduction-band bottom.", "These further numbers aren't settled. By DD-RSH-CAM's own states, at +2, 0 and −1, the charge is 0 throughout the gap."]}, "run_times": {"this_property": ["Our DFT code, r²SCAN DFPT permittivity and Born charges with their ground state (6 atoms, 192 k-points, further k-points of its own for the field's response): 6 s on one H100 GPU.", "Our DFT code, RPA@r²SCAN dielectric matrix at one q-point with its ground state (6 atoms, 4 k-points, 790 empty bands, 150 eV screening cutoff): 16 s on 16 vCPUs (AMD EPYC).", "Our DFT code, DD-RSH-CAM single point (6 atoms, 72 k-points): 1.7 min on 16 vCPUs (AMD EPYC).", "Our DFT code, DD-RSH-CAM's screened stand-in single point with band energies (6 atoms, 72 k-points, bands at 1 k-point): 94 s on 16 vCPUs (AMD EPYC).", "Our DFT code, r²SCAN single point, 2 runs (6 atoms): 9 s (48 k-points) and 20 s (192 k-points) on 4 vCPUs (AMD EPYC).", "Our DFT code, r²SCAN single point with band energies (6 atoms, 135 k-points, bands at 164 k-points): 15 s on 16 vCPUs (AMD EPYC).", "Our DFT code, r²SCAN single point with band energies, 2 runs (6 atoms, 135 k-points): 21 s (bands at 16 k-points) and 30 s (bands at 4 k-points) on 4 vCPUs (AMD EPYC).", "Our DFT code, HSE06 single point with band energies (6 atoms, 72 k-points, bands at 1 k-point): 72 s on 16 vCPUs (AMD EPYC).", "Our DFT code, HSE06 single point (6 atoms, 72 k-points): 63 s on 16 vCPUs (AMD EPYC).", "Our DFT code, r²SCAN DFPT Γ-point phonons, permittivity and Born charges with their ground state (6 atoms, 192 k-points, further k-points of its own for the field's response): 1.7 min on 16 vCPUs (AMD EPYC).", "pydefect, finite-size charge corrections, 45 runs: 1 to 3 s each on 4 vCPUs, summing to 97 s.", "Its runs, timed or not, include those on the perfect crystal, and the semilocal search for the defect's structures."]}}